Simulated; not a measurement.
{"formula": "Sr2PdP", "space_group": "P2_1/m", "property": "plasma frequency and Fermi velocity", "method": {"name": "r²SCAN+rVV10", "program": "The DFT code and BoltzTraP2 26.3.1", "known_error": "In our tests on 28 metals, its plasma frequencies missed the measured ones by 13% in the median and were mostly too high, most of all in the magnets Fe and FeSn, at 1.7 and 2.6 times the measured."}, "notes": ["BoltzTraP2 interpolated the bands from 735 irreducible k-points. The sums over the Fermi surface are at 300 K, without spin–orbit coupling. The plasma frequency is Drude's, unscreened. All electrons are taken to have one mean free path λ, which isn't calculated. Correlations that make electrons heavier are left out.", "These are the figures of the magnetic order that is given, and can change much with that order."], "caution": "The crystal's structure or ground state is in some doubt; see the notes after the results.", "structure": {"cell": {"a": 5.929, "b": 4.441, "c": 8.467, "beta": 108.26}, "sites": [["Sr", "2e", 0.2075, 0.25, 0.4203], ["Sr", "2e", 0.7105, 0.25, 0.9368], ["Pd", "2e", 0.185, 0.25, 0.7701], ["P", "2e", 0.6591, 0.25, 0.2891]], "relaxed_in": "r²SCAN+rVV10", "starting_structure": "a calculated one from the Alexandria database"}, "values": {"plasma_frequency_eV": 2.03, "rms_fermi_velocity_1e5_m_per_s": 2.62, "resistivity_times_mean_free_path_1e-16_ohm_m2": 33.5, "lowest_plasma_frequency_eV": 1.19, "highest_plasma_frequency_eV": 2.7, "resistivity_times_mean_free_path_along_best_axis_1e-16_ohm_m2": 20.8, "resistivity_times_mean_free_path_along_worst_axis_1e-16_ohm_m2": 84.8, "spin_polarisation_of_current_percent": -8}, "ground_state": {"method": "r²SCAN+rVV10", "program": "dft", "energy_above_hull_meV_per_atom": 127, "magnetic_order": "ferromagnetic", "kind_of_order_is_decided_in_this_method": false}, "notes_on_the_results": {"notes": ["The plasma frequency is 2.70 eV along b, 1.92 at 10° from a and 1.19 at 10° from the normal to the ab plane, with a root mean square of 2.03.", "The resistivity times λ is 20.8 × 10⁻¹⁶ Ω m² along b, 33.5 at 10° from a and 84.8 at 10° from the normal to the ab plane, with a harmonic mean of 33.5.", "The mean plasma frequency is 1.38 eV for the majority spin and 1.49 eV for the minority spin, which add in squares. In these sums the two spins have 0.30 and 0.31 states per eV and atom, with root-mean-square velocities of 2.54 and 2.69 × 10⁵ m/s. With one relaxation time, the current's spin polarisation is 8%, in favour of the minority spin.", "The remaining notes are on the crystal's structure and ground state.", "The magnetic order is undecided, since no order with opposed spins was tried. DFT often gives a metal weak moments that the real one lacks, so this one's may not be real."]}, "run_times": {"this_property": ["r²SCAN+rVV10 single point with band energies, 5 runs (8 atoms, 420 k-points, spin-polarised): from 18 s (bands at 104 k-points) to 47 s (bands at 320 k-points) on 16 vCPUs, summing to 2.5 min.", "BoltzTraP2, band interpolation and Boltzmann transport, 3 runs (8 atoms): from 3 s (8 bands, 104 irreducible k-points) to 4 s (7 bands, 735 irreducible k-points) on 4 vCPUs (Intel Xeon), summing to 10 s.", "Together these used 40 vCPU-minutes."]}}